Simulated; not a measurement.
{"formula": "BaAuAl", "space_group": "P2_13", "property": "plasma frequency and Fermi velocity", "method": {"name": "r²SCAN", "program": "The DFT code and BoltzTraP2 26.3.1", "known_error": "In our tests on 28 metals, its plasma frequencies missed the measured ones by 13% in the median and were mostly too high, most of all in the magnets Fe and FeSn, at 1.7 and 2.6 times the measured."}, "notes": ["BoltzTraP2 interpolated the bands from 238 irreducible k-points. The sums over the Fermi surface are at 300 K, without spin–orbit coupling. The plasma frequency is Drude's, unscreened. All electrons are taken to have one mean free path λ, which isn't calculated. Correlations that make electrons heavier are left out."], "structure": {"cell": {"a": 7.006}, "sites": [["Ba", "4a", 0.1068, 0.1068, 0.1068], ["Au", "4a", 0.837, 0.837, 0.837], ["Al", "4a", 0.4046, 0.4046, 0.4046]], "relaxed_in": "r²SCAN", "starting_structure": "a calculated one from the Open Quantum Materials Database"}, "values": {"plasma_frequency_eV": 1.92, "rms_fermi_velocity_1e5_m_per_s": 4.3, "resistivity_times_mean_free_path_1e-16_ohm_m2": 58.7}, "ground_state": {"method": "r²SCAN", "program": "dft", "energy_above_hull_meV_per_atom": 0, "magnetic_order": "none"}, "notes_on_the_results": {"notes": ["On their own k-mesh, these sums have 0.22 states per eV and atom at the Fermi level."]}, "run_times": {"this_property": ["r²SCAN single point with band energies (12 atoms, 128 k-points, bands at 22 k-points): 16 s on 4 vCPUs (AMD EPYC).", "r²SCAN single point with band energies, 6 runs (12 atoms, 128 k-points): from 11 s (bands at 48 k-points) to 45 s (bands at 320 k-points) on 16 vCPUs (AMD EPYC), summing to 2.8 min.", "BoltzTraP2, band interpolation and Boltzmann transport, 4 runs (12 atoms): from 2 s (7 bands, 119 irreducible k-points) to 3 s (8 bands, 238 irreducible k-points) on 4 vCPUs (AMD EPYC), summing to 11 s.", "Together these used 47 vCPU-minutes."]}}